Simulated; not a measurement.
{"material": "amorphous Si₆₇Zr₁₈Al₁₅ oxide", "nominal_atomic_percent": {"Al": 5.13, "O": 65.81, "Si": 22.91, "Zr": 6.15}, "how_its_cells_were_made": "The learned potential PET-MAD-S 1.6 cooled 6 melts of about 101 atoms (starting temperature 3900 to 4200 K) at 85 to 93 K/ps, with its pressure corrected to DFT's, to 45% of their starting temperature, and then to 300 K in a few ps. VASP, in r²SCAN+rVV10 without spin, then relaxed each glass's atoms and volume at 0 K. Springs kept the hot anions from pairing. So fast a quench leaves more disorder than a real glass has, and the composition may really crystallise or unmix.", "cell": "Number 5 of 6. One cell's values scatter about the glass's.", "atoms_in_the_cell": {"Al": 6, "O": 67, "Si": 23, "Zr": 6}, "structure": {"method": "A learned potential's quench, last relaxed in r²SCAN+rVV10 by our DFT code.", "cubic_cell_side_angstrom": 11.272, "positions_angstrom": {"Al": [[10.52, 2.35, 8.99], [3.42, 8.23, 5.11], [8.34, 3.92, 9.95], [10.94, 2.37, 6.21], [4.06, 9.73, 7.68], [0.86, 4.34, 4.61]], "O": [[5.65, 2.45, 7.37], [6.87, 9.87, 9.76], [7.29, 0.37, 7.82], [10.54, 4.0, 5.6], [9.86, 9.67, 8.56], [3.2, 3.38, 8.08], [0.94, 3.98, 2.78], [9.67, 5.06, 2.46], [5.5, 5.21, 0.19], [4.9, 11.1, 8.24], [8.54, 3.12, 3.75], [0.82, 10.03, 10.42], [9.85, 2.54, 1.27], [3.56, 3.62, 1.16], [5.56, 4.66, 2.7], [8.9, 9.96, 5.53], [2.81, 1.7, 3.34], [6.58, 7.33, 10.42], [0.34, 1.35, 9.83], [4.59, 9.34, 5.88], [7.5, 5.88, 4.67], [3.4, 9.46, 1.32], [7.68, 1.97, 5.82], [7.72, 0.86, 0.87], [7.7, 7.17, 2.17], [5.74, 0.32, 5.57], [8.92, 2.16, 10.12], [10.16, 0.15, 0.29], [10.05, 4.2, 9.34], [1.23, 2.59, 5.24], [4.43, 8.54, 8.83], [4.69, 7.41, 2.17], [10.36, 7.55, 1.67], [9.85, 1.64, 7.54], [2.52, 0.28, 5.57], [10.06, 1.3, 5.07], [1.33, 4.51, 9.7], [1.39, 0.95, 0.84], [8.98, 9.38, 2.86], [2.91, 6.99, 6.36], [4.48, 6.84, 4.64], [2.05, 7.15, 1.99], [8.47, 8.77, 0.27], [5.02, 0.43, 1.22], [3.46, 7.35, 11.08], [1.97, 9.11, 4.89], [4.67, 6.0, 9.17], [0.38, 7.77, 7.3], [2.36, 9.73, 7.43], [6.78, 9.37, 4.33], [3.82, 2.49, 5.61], [4.64, 4.81, 6.42], [2.53, 4.94, 4.73], [11.04, 4.82, 0.45], [2.23, 7.14, 8.89], [6.04, 2.8, 0.87], [10.94, 6.74, 9.9], [0.59, 2.88, 7.78], [8.01, 0.4, 3.71], [8.4, 4.51, 0.28], [1.42, 5.23, 7.23], [4.69, 10.28, 3.37], [6.02, 9.38, 0.94], [0.21, 10.7, 6.42], [6.09, 1.1, 10.15], [11.24, 5.95, 4.23], [7.05, 4.84, 9.29]], "Si": [[6.26, 11.19, 9.06], [3.67, 5.69, 5.49], [1.64, 6.82, 7.41], [9.65, 4.15, 1.17], [8.89, 8.19, 1.74], [5.12, 4.07, 1.25], [2.58, 1.74, 4.93], [3.74, 7.29, 9.51], [3.38, 7.81, 1.35], [1.7, 3.95, 8.21], [6.94, 8.8, 10.99], [8.24, 10.1, 4.07], [8.61, 1.71, 4.5], [4.8, 10.16, 1.71], [9.14, 1.38, 0.33], [6.19, 1.27, 0.48], [5.48, 10.23, 4.78], [4.34, 3.27, 6.91], [1.69, 10.23, 6.04], [11.16, 5.18, 10.11], [0.44, 0.25, 10.99], [6.03, 5.82, 10.07], [6.51, 1.27, 6.64]], "Zr": [[0.08, 8.63, 9.17], [9.16, 4.92, 4.4], [6.17, 6.46, 3.21], [2.03, 2.58, 1.82], [9.65, 10.94, 7.03], [0.35, 6.17, 2.31]]}}, "density": {"method": "The volume that VASP's r²SCAN+rVV10 gave after the learned potential's quench.", "known_error": "It was 4% from the measured density (root mean square) in 45 oxide glasses and dense films.", "g_per_cm3": 2.81}, "thermal_conductivity": {"method": "Calculated by the harmonic theory of Allen and Feldman, in r²SCAN+rVV10 without spin, by our plane-wave PAW DFT code. That relaxed the cell's atoms again at its volume, to 0.003 eV/Å, and found its force constants by perturbation theory, at 500 eV and Γ. They were interpolated to 4×4×4 wavevectors, with the long-ranged forces of the Born charges. A mode's diffusivity sums its couplings to the others by the heat flux, and we gave that sum's delta function a Gaussian's standard deviation of 1.4 meV, which is four spacings of the lower half of the modes. The modes have Bose–Einstein statistics, and the structure is frozen at every temperature. Anharmonicity, the long free paths of sound waves, any electrons' heat and a film's interfaces are left out.", "known_error": "It usually reads low, and it failed its check on films. For about 55 bulk oxide glasses at room temperature, it gave a median 0.8 of the measured value, and 0.65 to 1.1 for eight in ten. About a quarter of those were measured as diffusivities, which we multiplied by our own heat capacities. For 19 oxide and nitride films the median was 0.8 too, but that range was 0.5 to 1.6, and it predicted the changes between one laboratory's films no better than assuming none. In–Zn and In–Ga–Zn oxides read 0.45 to 0.75, and no oxide of Hf or Zr could be checked. Other temperatures are nearly unchecked, and the cold values can be much lower still, as Si₃N₄'s was at 100 K.", "at_300_k_w_per_m_k": 0.818, "along_x_y_and_z_at_300_k_w_per_m_k": [0.723, 0.93, 0.801], "by_temperature_w_per_m_k": {"100 K": 0.409, "150 K": 0.567, "200 K": 0.677, "250 K": 0.758, "300 K": 0.818, "400 K": 0.901, "500 K": 0.954, "600 K": 0.988}}, "dielectric_response": {"method": "Perturbation theory in r²SCAN+rVV10 by our DFT code, on a shifted 2×2×2 mesh, with the ions' part from the harmonic modes at Γ. One soft mode can dominate that part in a cell.", "known_error": "These weren't themselves checked against measurements. In 356 oxide cells both constants were a median 2% above those of a method in VASP, whose static constant erred by about 25% against measured oxides. That one was 1.6 to 1.8 times too high for five of nine films with much La or Zr, and only 0.4 to 0.6 of the four highest measured constants, those of Nb₂O₅, SrTa₂O₆, LaLuO₃ and a bismuth borate.", "electronic_dielectric_constant": 2.55, "static_dielectric_constant": 5.91, "mean_born_charges_e": {"Al": 2.71, "O": -1.78, "Si": 3.33, "Zr": 4.38}}, "run_times": ["r²SCAN+rVV10 relaxation, perturbation theory with a field and Allen–Feldman sums in our DFT code (102 atoms): 442 s on 16 vCPUs (AMD EPYC)."]}